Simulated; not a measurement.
{"formula": "Cs3Pa2UAs6", "space_group": "C2/m", "property": "Bader charges", "method": {"name": "r²SCAN+rVV10, with Bader's analysis of the density", "program": "our DFT code", "known_error": "In our tests on over 100 crystals, our DFT code's and VASP's mean charges of an element differed by 0.01 e in the median, and by about 0.3 e at most, in perchlorates, where our DFT code's match a calculation with all the electrons."}, "notes": ["A Bader charge is not an oxidation state: in a salt it's usually smaller, and in an alloy it also counts how the atoms share the space.", "Our own script averages the atoms' charges, and gives any maximum of the density on a bond between two like atoms of a non-metal or metalloid to those atoms.", "The values leave out spin–orbit coupling.", "The remaining notes are on the crystal's structure and ground state.", "Few compounds of Pa have been made, so a missing competing phase is likelier than usual.", "A partly filled 5f shell has several states in r²SCAN, and a calculation can end in one that is up to 0.1 eV per atom above the lowest, with another gap and another ranking of the magnetic orders.", "The ground state's moments on uranium are the spins alone, without the orbital moments that spin–orbit coupling brings. The real moments on uranium, and their order, may be quite different, or they may vanish.", "r²SCAN+rVV10 can choose the wrong magnetic order, or give one to a crystal that really has none."], "caution": "The crystal's structure or ground state is in some doubt; see the notes after the results.", "values": {"mean_charges_e": {"Cs": 0.73, "Pa": 1.91, "U": 1.75, "As": -1.29}, "mean_basin_volumes_Å3": {"Cs": 38.3, "Pa": 22.1, "U": 21.8, "As": 35.3}}, "structure": {"cell": {"a": 7.391, "b": 12.802, "c": 8.658, "beta": 106.53}, "sites": [["Cs", "2a", 0, 0, 0], ["Cs", "4g", 0, 0.333, 0], ["Pa", "4h", 0, 0.1667, 0.5], ["U", "2d", 0, 0.5, 0.5], ["As", "4i", 0.2254, 0, 0.6717], ["As", "8j", 0.2231, 0.3341, 0.6716]], "relaxed_in": "r²SCAN+rVV10", "starting_structure": "a calculated one from the Alexandria database"}, "ground_state": {"method": "r²SCAN+rVV10", "program": "our DFT code", "energy_above_hull_meV_per_atom": 23, "magnetic_order": "antiferromagnetic", "kind_of_order_is_decided_in_this_method": false}, "notes_on_the_results": {"notes": ["The remaining notes are on the crystal's structure and ground state.", "The magnetic order is undecided, since the lowest states are too close to rank with confidence.", "The gap depends on the order: in r²SCAN+rVV10 and on the same k-points, another state, with a net moment of 1.0 μB per formula unit, has a gap that is 0.06 eV narrower.", "The ground state's band edges weren't searched for again with spin–orbit coupling, so its gap with that may be too wide.", "At its size, the gap in r²SCAN+rVV10 is typically 20 to 40% too narrow, by our tests, and can be under half the real one."]}, "run_times": {"this_property": ["Our DFT code, r²SCAN+rVV10 single point with Bader charges (24 atoms, 50 k-points, spin-polarised): 2.3 min on 16 vCPUs (Intel Xeon)."]}}